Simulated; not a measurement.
{"formula": "Sr3Ir3Zn", "space_group": "Cmcm", "property": "Bader charges", "method": {"name": "r²SCAN, with Bader's analysis of the density", "program": "our DFT code", "known_error": "In our tests on over 100 crystals, our DFT code's and VASP's mean charges of an element differed by 0.01 e in the median, and by about 0.3 e at most, in perchlorates, where our DFT code's match a calculation with all the electrons."}, "notes": ["Sites are numbered by element in the order of the structure's list, and are given only where an element's atoms differ by 0.05 e or more.", "A Bader charge is not an oxidation state: in a salt it's usually smaller, and in an alloy it also counts how the atoms share the space.", "Our own script averages the atoms' charges, and gives any maximum of the density on a bond between two like atoms of a non-metal or metalloid to those atoms.", "Electrons between the atoms, as in an electride, count as an atom's unless the density has a maximum there.", "The values leave out spin–orbit coupling."], "caution": "The crystal's structure or ground state is in some doubt; see the notes after the results.", "structure": {"cell": {"a": 4.512, "b": 11.048, "c": 13.52}, "sites": [["Sr", "4c", 0, 0.0233, 0.25], ["Sr", "8f", 0, 0.2682, 0.6066], ["Ir", "4c", 0, 0.3406, 0.25], ["Ir", "8f", 0, 0.4419, 0.0856], ["Zn", "4a", 0, 0, 0]], "relaxed_in": "r²SCAN", "starting_structure": "a calculated one from the Alexandria database"}, "values": {"mean_charges_e": {"Sr": 1.31, "Ir": -1.33, "Zn": 0.06}, "charges_of_unlike_sites_e": {"Ir1": -1.46, "Ir2": -1.26}, "mean_basin_volumes_Å3": {"Sr": 19.7, "Ir": 30.0, "Zn": 19.2}}, "ground_state": {"method": "r²SCAN", "program": "our DFT code", "energy_above_hull_meV_per_atom": 0, "magnetic_order": "ferromagnetic", "kind_of_order_is_decided_in_this_method": false}, "notes_on_the_results": {"notes": ["The remaining notes are on the crystal's structure and ground state.", "The magnetic order is undecided, since the lowest states are too close to rank with confidence. DFT often gives a metal weak moments that the real one lacks, so this one's may not be real.", "The moments vanish in a run with spin–orbit coupling, so the magnetic order that is given may exist only without it."]}, "run_times": {"this_property": ["Our DFT code, r²SCAN single point with Bader charges (14 atoms, 288 k-points, spin-polarised): 76 s on 16 vCPUs (AMD EPYC)."]}}